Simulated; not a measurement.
{"formula": "Ni4PdAlP", "space_group": "P4/mmm", "property": "surface energy and work function", "of": {"face": "(1 0 1)", "terminations": ["Pd, with Ni at 0.64 Å beneath it as cut", "Ni, with Ni at 0.30 Å and AlP at 0.94 Å beneath it as cut"]}, "method": {"name": "r²SCAN on a slab", "program": "dft", "known_error": "In our r²SCAN tests, work functions were 0.2 eV too low on average and up to 0.7 (37 faces of 16 crystals), and five elements' mean surface energies within 21% of measurement; compounds' are untested."}, "notes": ["The slab has no spin, so any moment that Ni would take up at the face is left out.", "The surface stress is rough: in our test on one face of a metal, it went from 0.8 to 1.9 N/m with the mesh and the thickness.", "The slab's two sides differ, so its energy and stress are their means, and any pair of numbers is in the order of the terminations.", "The slab is bare and stoichiometric. A learned potential (PET-OMat) chose its cut and starting positions, from which r²SCAN relaxed it, with its middle held. A reconstruction may have been missed, and no other thickness was tried."], "structure": {"cell": {"a": 3.617, "c": 6.359}, "sites": [["Ni", "4i", 0, 0.5, 0.298], ["Pd", "1a", 0, 0, 0], ["Al", "1c", 0.5, 0.5, 0], ["P", "1b", 0, 0, 0.5]], "relaxed_in": "r²SCAN", "starting_structure": "a calculated one from the Open Quantum Materials Database", "slab": {"atoms": 28, "thickness_A": 12.6, "surface_cell": {"a": 3.62, "b": 7.32, "gamma": 90.0}}}, "values": {"mean_surface_energy_J_per_m2": 2.09, "work_function_eV": [4.27, 4.44], "mean_tensile_surface_stress_averaged_over_directions_N_per_m": 1.7, "outer_atoms_move_out_from_slab_middle_A": [{"Pd": -0.08}, {"Ni": -0.17}]}, "ground_state": {"method": "r²SCAN", "program": "dft", "energy_above_hull_meV_per_atom": 0, "magnetic_order": "none"}, "notes_on_the_results": {"notes": ["The cut breaks 18.9 Ni–Ni (2.56 to 2.57 Å), 15.1 Ni–Pd (2.62 Å), 7.6 Ni–Al (2.62 Å), 7.6 Ni–P (2.22 Å) and 7.6 Pd–Al (2.56 Å) bonds per nm², for the two new faces together.", "Another cut of this face gives 2.08 J/m²."]}, "run_times": {"this_property": ["The learned potential PET-OMat, first guess at the structure, which DFT may not use (7 atoms): 8 s on 4 vCPUs (AMD EPYC).", "The learned potential PET-OMat, screening and relaxations of candidate slabs, 4 runs (at most 112 atoms): from 45 s (1 face) to 3.3 min (13 faces) on 16 vCPUs, summing to 6.1 min.", "r²SCAN relaxation in a fixed cell, 5 runs (cell with vacuum, 4 steps): from 19 s (28 atoms, 64 k-points) to 2.4 min (56 atoms, 30 k-points) on 16 vCPUs, summing to 4.7 min.", "r²SCAN single point, 8 runs: from 9 s (14 atoms, 11×11×11 k-mesh) to 1.8 min (56 atoms, 60 k-points, cell with vacuum) on 16 vCPUs, summing to 6.2 min.", "r²SCAN single point, 2 runs (7 atoms): 37 s (2,430 k-points) and 60 s (2,520 k-points) on 4 vCPUs (Intel Xeon).", "Together these used 4.7 vCPU-hours.", "These runs were for 5 cuts of its faces together."]}}